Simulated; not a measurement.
{"formula": "Ca2ZnZrS5", "space_group": "Cmc2_1", "property": "piezoelectric response", "method": {"name": "r²SCAN, from the Berry phases and stresses of strained cells, the Born charges and the vibrations at Γ, at 0 K", "program": "dft", "known_error": "In our tests of r²SCAN on three crystals like wurtzite, d₃₃ was 2 to 20% from the measured one, and a soft crystal's coefficients, or those whose electrons' and atoms' parts largely cancel, can be much further off."}, "notes": ["The coefficients are the independent ones of one domain, in Voigt's notation, with x along a and y in the plane of a and b. e is for a held strain, and d for a free crystal. Both change sign in the inverted crystal.", "The remaining notes are on the crystal's structure and ground state.", "The gap in r²SCAN is typically 20 to 30% too narrow, by our tests."], "caution": "Some of these results are doubtful; see the notes after them.", "values": {"largest_longitudinal_e_C_per_m2": 0.48, "largest_longitudinal_d_pC_per_N": 8.4, "largest_shear_d_pC_per_N": 5.7, "size_of_hydrostatic_d_pC_per_N": 11.2, "largest_longitudinal_g_mV_m_per_N": 45.6, "largest_thickness_coupling_k2_percent": 2.7, "largest_shear_thickness_coupling_k2_percent": 0.8, "largest_clamped_film_e31f_C_per_m2": 0.22, "largest_harvesting_figure_GPa": 0.26, "e_C_per_m2": {"e15": 0.13, "e24": 0.05, "e31": 0.28, "e32": 0.51, "e33": 0.48}, "d_pC_per_N": {"d15": 4.1, "d24": 2.2, "d31": 0.4, "d32": 2.4, "d33": 8.4}, "elastic_constants_GPa": {"C11": 130, "C12": 26.0, "C13": 19.4, "C22": 99.6, "C23": 31.3, "C33": 47.6, "C44": 23.3, "C55": 31.7, "C66": 32.3}}, "structure": {"cell": {"a": 3.806, "b": 16.546, "c": 12.283}, "sites": [["Ca", "4a", 0, 0.095, 0], ["Ca", "4a", 0, 0.1248, 0.3507], ["Zn", "4a", 0, 0.4417, 0.2229], ["Zr", "4a", 0, 0.2161, 0.639], ["S", "4a", 0, 0.0597, 0.615], ["S", "4a", 0, 0.2769, 0.9939], ["S", "4a", 0, 0.2973, 0.2792], ["S", "4a", 0, 0.3661, 0.6639], ["S", "4a", 0, 0.4998, 0.3887]], "relaxed_in": "r²SCAN", "starting_structure": "a calculated one from the Alexandria database"}, "ground_state": {"method": "r²SCAN", "program": "dft", "energy_above_hull_meV_per_atom": 60, "magnetic_order": "none"}, "notes_on_the_results": {"notes": ["The longitudinal e is largest in size along c, at +0.48 C/m². Of that, −0.04 comes from the electrons with the atoms held, and +0.52 from the atoms' shifts, which follow the vibration at 48 cm⁻¹ (34% S, 31% Zr, 18% Zn and 16% Ca, by kinetic energy).", "A plate's most nearly longitudinal thickness vibration has a coupling k² of up to 2.7%, with the plate's normal along c. Along it, the static permittivity with the cell held is 20.2, and the stiffness against stretching is 48 GPa. A shear thickness vibration's k² is up to 0.8%, with the normal along (x, y, z) = (0.43, 0.00, 0.90). Its motion is along (x, y, z) = (−0.67, 0.00, 0.75), with an e of 0.21 C/m² in size and a stiffness at zero field of 27.3 GPa. The static permittivity along that normal is 22.9.", "In a film that its substrate holds in the plane, the transverse coefficient e₃₁,f, which is the charge on its faces for a stretch in the plane, is up to 0.22 C/m² in size, with the film's normal along (x, y, z) = (0.00, 0.48, 0.87). With that normal, e₃₁,f is +0.22 C/m² for a stretch along (x, y, z) = (0.00, 0.87, −0.48), against +0.09 for one across that. Of the +0.22, +0.05 comes from the electrons with the atoms held, and +0.17 from the atoms' shifts, to which the vibration at 48 cm⁻¹ (34% S, 31% Zr, 18% Zn and 16% Ca, by kinetic energy) gives +0.20. The harvesting figure e₃₁,f²/ε is up to 0.26 GPa, with the normal along (x, y, z) = (0.00, 0.50, 0.86), where the film's relative permittivity is 20.0.", "In size, the largest longitudinal d is 8.4 pC/N, along c. The largest voltage coefficient g of a plate with electrodes on its faces, which is d over the free crystal's permittivity, both along its normal, is 45.6 mV m/N, along c. The largest shear coefficient of any cut is 5.7 pC/N in size, with the field along (x, y, z) = (0.71, 0.00, 0.70), and the shear in a plane that contains the field. The hydrostatic coefficient, which is the polarisation that an equal pressure on all sides gives, is 11.2 pC/N in size. For a field along the polar axis, in whichever sense gives the larger result, the least of the three principal strain coefficients is 0.4 pC/N. That is no further from zero than its error of 0.8 pC/N, so its sign isn't settled."]}, "run_times": {"this_property": ["r²SCAN DFPT Γ-point phonons, permittivity and Born charges with their ground state (18 atoms, 81 k-points, 192-point k-mesh for the density and further k-points of its own for the field's response): 1.8 min on 16 vCPUs (AMD EPYC).", "r²SCAN single point with Berry-phase polarisation, 7 runs (18 atoms, 243 k-points): 11 to 15 s each on 16 vCPUs (AMD EPYC), summing to 98 s.", "Together these used 54 vCPU-minutes."]}}